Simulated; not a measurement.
{"formula": "BaAl2O4", "space_group": "P6_3", "property": "point defect", "of": {"defect": "interstitial H"}, "method": {"name": "r²SCAN supercell at one k-point, searched from several starting structures in PBEsol, relaxed in VASP, given its energies by single points in our DFT code, corrected for its size, and set against HSE06's band edges", "program": "VASP 6.6.1 for the supercells' structures, with our DFT code for their energies, our DFT code for the band edges and the permittivity, and pydefect 0.10.1 for the correction", "known_error": "Hydrogen's levels were 0.07 eV from measured ones on average in eight semiconductors, though in wide gaps it came out deep where a shallow state is also seen; formation energies were 0.5 eV off for Schottky and Frenkel pairs, nearly all in halides, and a like calculation of neutral oxygen vacancies was 0.8 eV off. All those tests but the oxygen vacancies' had VASP's energies for the supercells, and not our DFT code's. The cells weren't relaxed again in our DFT code, which would usually change the energies only slightly."}, "notes": ["Charges from +1 to −1 were calculated, in a supercell of 112 atoms whose images lie 10.5 Å apart. There, at one mean-value k-point, away from Γ, VASP relaxed eleven defect structures with PBEsol, and then, with r²SCAN, the best at each charge that the defect held. A relaxation stops, often at its first step in the second functional, once it is predicted to gain under 4 meV more in the first or 8 meV in the second, and that gain is counted. One that runs out of steps may have up to 50 meV left. The size correction (after Kumagai and Oba) uses a static permittivity of 10.6 to 10.8 by axis.", "Only its likeliest places were calculated, so a lower one may have been missed. Only the nearest neighbours are listed, so longer bonds may be left out. HSE06 often makes so wide a gap too narrow, by a few tenths of an eV or, in the widest, by over 2 eV, so levels may lie further from one edge or both than is given, and one just inside the true gap may be missed. The edges' error also passes into the formation energies of charged states, and of those with a shallow or localised carrier.", "The remaining notes are on the crystal's structure and ground state.", "The gap in r²SCAN is typically 20 to 30% too narrow, by our tests."], "caution": "Some of these results are doubtful; see the notes after them.", "structure": {"cell": {"a": 10.458, "c": 8.789}, "sites": [["Ba", "2a", 0, 0, 0], ["Ba", "6c", 0.0077, 0.5009, 0.0121], ["Al", "2b", "1/3", "2/3", 0.2018], ["Al", "2b", "1/3", "2/3", 0.8009], ["Al", "6c", 0.1539, 0.3281, 0.7048], ["Al", "6c", 0.1552, 0.3311, 0.3181], ["O", "2b", "1/3", "2/3", 1.0013], ["O", "6c", -0.0031, 0.8197, 0.7342], ["O", "6c", -0.0004, 0.3136, 0.8006], ["O", "6c", 0.1112, 0.3212, 0.5114], ["O", "6c", 0.1818, 0.6846, 0.7439], ["O", "6c", 0.1792, 0.5009, 0.2565]], "relaxed_in": "r²SCAN", "starting_structure": "a measured one from the Crystallography Open Database"}, "values": {"host_band_gap_eV": 5.8, "stable_charges": [1, -1], "transition_levels": [{"charges": "+1/-1", "above_valence_band_eV": 3.78, "below_conduction_band_eV": 2.03}], "formation_energy_with_fermi_level_at_valence_band_top_eV": {"+1": -1.86, "0": 2.88, "-1": 5.69}, "formation_energy_with_fermi_level_in_mid_gap_eV": 1.04, "growth_for_these_energies": {"favours_the_defect": "most", "chemical_potentials_from_elements_at_0_K_eV": {"H": -0.71}, "in_equilibrium_with": ["H₂ gas at 1000 K and 1 bar"]}}, "ground_state": {"method": "r²SCAN", "program": "our DFT code", "energy_above_hull_meV_per_atom": 0, "magnetic_order": "none"}, "notes_on_the_results": {"notes": ["Aligned by the mean electrostatic potential, HSE06's valence-band top lies 0.81 eV below r²SCAN's, and its conduction-band bottom 0.26 eV above r²SCAN's, whose gap is 4.74 eV with the supercell's settings. Unless it is said below, a deep level stays put while those edges move, so its depth changes by that edge's shift.", "The formation energies and levels are from single points in our DFT code with r²SCAN, at the same k-point, on the structures that VASP relaxed: the perfect cell's and the defect's at charges of +1, 0 and −1. The elements' energies are our DFT code's too, as the chemical potentials are. The structures, the spins and the orbitals that decide which states count are VASP's. So are r²SCAN's own gap and band edges above.", "The level (+1/−1) takes more than one electron at once (negative U), and there the charge 0 lies 0.96 eV higher.", "At a charge of +1, it has 1 O at 0.96 Å. At a charge of −1, it has 1 Al at 1.97 Å.", "At a charge of +1 at least one starting structure didn't settle, or rearranged the whole cell, and is left out.", "H₂ is taken as no richer than at 1000 K and 1 bar, and all else is at 0 K. Steam and hydrogen's other gaseous compounds are counted only as solids at 0 K, so in a crystal that hydrogen reduces easily the true formation energy is higher. With the Fermi level less than 1.86 eV above the valence-band top, or less than 0.12 eV below the conduction-band bottom, its energy is below zero, so it would form until it had pushed the Fermi level back."]}, "run_times": {"this_property": ["Our DFT code, r²SCAN single point (56 atoms, 3×3×3 k-mesh): 14 s on 16 vCPUs (AMD EPYC).", "Our DFT code, r²SCAN single point, 4 runs (1 k-point): from 37 s (113 atoms, charged cell) to 55 s (113 atoms, spin-polarised) on 4 vCPUs (Intel Xeon), summing to 2.9 min.", "Our DFT code, HSE06 single point with band energies (56 atoms, 12 k-points, bands at 1 k-point): 3.6 min on 32 vCPUs (AMD EPYC).", "Our DFT code, r²SCAN single point with band energies (56 atoms, 36 k-points, bands at 4 k-points): 24 s on 16 vCPUs (AMD EPYC).", "Our DFT code, r²SCAN DFPT Γ-point phonons, permittivity and Born charges with their ground state (56 atoms, 3×3×3 k-mesh, further k-points of its own for the field's response): 6.1 min on 16 vCPUs (AMD EPYC).", "pydefect, finite-size charge corrections, 11 runs: 2 to 5 s each on 4 vCPUs, summing to 33 s.", "Its runs, timed or not, include those on the perfect crystal, and any on an element, but not those behind its hull of competing phases."]}}